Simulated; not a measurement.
{"formula": "Ba4As2O", "space_group": "I4mm", "property": "dielectric response", "method": {"name": "r²SCAN perturbation theory for the field, and r²SCAN+rVV10 finite displacements for the vibrations, at 0 K", "program": "dft", "known_error": "In our tests against measurements, in r²SCAN, electronic permittivities of main-group and closed-shell compounds were typically 4% too high (65 crystals), and static ones from 20 to 40 were 16% off (20, mostly measured at room temperature)."}, "notes": ["In our tests on crystals that have gaps under 1.5 eV and no Pb or Bi, the electronic permittivity was up to 40% off.", "The indices and the reflectance, at normal incidence, hold well below the gap and above the vibrations, and the polarisability is by Clausius and Mossotti's relation. A single permittivity is a mean over directions, and the single index and the reflectance follow from the mean electronic permittivity. The principal indices are listed lowest first, and the birefringence is their spread.", "Tensors have x along a and y in the plane of a and b, and a Born tensor is that of the atom at its site's listed position, with a row for each direction of the field. An element's sites are numbered in the structure's order.", "The listed frequencies are harmonic, at Γ and transverse, with each degenerate set given once. Stability away from Γ wasn't calculated.", "The static permittivity is for a cell that keeps its shape, so it leaves out any part from a piezoelectric strain."], "caution": "Some of these results are doubtful; see the notes after them.", "structure": {"cell": {"a": 5.103, "c": 17.462}, "sites": [["Ba", "2a", 0, 0, 0], ["Ba", "2a", 0, 0, 0.354], ["Ba", "4b", 0, 0.5, 0.1724], ["As", "2a", 0, 0, 0.5366], ["As", "2a", 0, 0, 0.8075], ["O", "2a", 0, 0, 0.1531]], "relaxed_in": "r²SCAN+rVV10", "starting_structure": "a guess, made by putting other elements into another crystal's structure, and relaxing or resizing it with learned potentials"}, "values": {"static_permittivity": 35.4, "electronic_permittivity": 7.64, "ionic_permittivity": 27.7, "refractive_index": 2.76, "principal_refractive_indices": [2.728, 2.783, 2.783], "birefringence": 0.056, "reflectance_below_the_gap": 0.22, "electronic_polarisability_Å3_per_formula_unit": 37.4, "static_permittivity_tensor": [[43.1, 0, 0], [0, 43.1, 0], [0, 0, 20.0]], "electronic_permittivity_tensor": [[7.75, 0, 0], [0, 7.75, 0], [0, 0, 7.44]], "born_charges_e": [{"site": "Ba1", "mean": 2.63, "tensor": [[2.56, 0, 0], [0, 2.56, 0], [0, 0, 2.75]]}, {"site": "Ba2", "mean": 2.48, "tensor": [[2.44, 0, 0], [0, 2.44, 0], [0, 0, 2.56]]}, {"site": "Ba3", "mean": 2.66, "tensor": [[2.83, 0, 0], [0, 2.79, 0], [0, 0, 2.36]]}, {"site": "As1", "mean": -3.62, "tensor": [[-3.54, 0, 0], [0, -3.54, 0], [0, 0, -3.78]]}, {"site": "As2", "mean": -3.62, "tensor": [[-3.7, 0, 0], [0, -3.7, 0], [0, 0, -3.47]]}, {"site": "O", "mean": -3.19, "tensor": [[-3.39, 0, 0], [0, -3.39, 0], [0, 0, -2.78]]}], "infrared_active_frequencies_cm-1": [34, 61, 77, 81, 84, 106, 116, 120, 150, 215, 259], "permittivity_that_each_adds": [10.6, 0.02, 8.68, 2.25, 0.37, 0.47, 0.87, 2.3, 0.15, 0.49, 1.48], "other_optical_frequencies_cm-1": [49], "highest_polar_longitudinal_frequency_cm-1": 302}, "ground_state": {"method": "r²SCAN+rVV10", "program": "dft", "energy_above_hull_meV_per_atom": 0, "magnetic_order": "none"}, "notes_on_the_results": {"notes": ["The least direct gap is only 0.93 eV in r²SCAN+rVV10, whose gaps are usually too narrow, so the electronic permittivity and the figures that grow with it may be too large. In our tests r²SCAN's ε∞ was 7% above measurement in GaAs, but 29% in Cu₂O, whose band edge has d states.", "Of the 27.7 that the ions add to the mean permittivity, 10.6 comes from the vibration at 34 cm⁻¹ (kinetic energy 86% Ba and 14% As), 8.68 from that at 77 cm⁻¹ (66% As and 34% Ba) and 2.30 from that at 120 cm⁻¹ (53% As and 45% Ba). The polar vibrations' mean frequency, weighted by what each adds and taken over inverse squares, is 50 cm⁻¹.", "The lowest optical vibration's kinetic energy is 86% Ba and 14% As, and the highest one's 88% O and 12% Ba.", "The remaining notes are on the crystal's structure and ground state.", "At its size, the gap in r²SCAN+rVV10 is typically 20 to 40% too narrow, by our tests, and can be under half the real one."]}, "run_times": {"this_property": ["r²SCAN+rVV10 finite-difference Γ-point phonons with their ground state, 2 runs (7 atoms): 44 s (100 k-points) and 92 s (392 k-points) on 16 vCPUs (AMD EPYC).", "r²SCAN DFPT permittivity and Born charges with their ground state (7 atoms, 100 k-points, further k-points of its own for the field's response): 31 s on 16 vCPUs (AMD EPYC).", "Together these used 45 vCPU-minutes."]}}